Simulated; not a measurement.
{"formula": "Hf6Rh7Al16", "space_group": "Fm-3m", "property": "vacancy", "of": {"defect": "Hf vacancy", "charge": 0, "ends_as": "another defect, in which one Rh atom has left its own site and ends 1.0 Å from the empty one"}, "method": {"name": "r²SCAN supercell, relaxed in a fixed cell", "program": "dft", "known_error": "In 25 pure metals the vacancy's energy was 0.3 eV from the measured one on average and up to 1.1 eV off; no alloy or metallic compound was checked, and of magnetic compounds only two oxides, whose O vacancies were 0.3 and 0.9 eV too high."}, "notes": ["It is in a supercell of 58 atoms that repeats every 8.6 Å.", "In the compound the chemical potential of Hf is at most its element's, and wherever it is lower, the vacancy costs less by as much.", "The values leave out spin–orbit coupling."], "structure": {"cell": {"a": 12.216}, "sites": [["Hf", "24e", 0.3137, 0, 0], ["Rh", "4a", 0, 0, 0], ["Rh", "24d", 0, 0.25, 0.25], ["Al", "32f", 0.1195, 0.1195, 0.1195], ["Al", "32f", 0.3369, 0.3369, 0.3369]], "relaxed_in": "r²SCAN", "starting_structure": "a calculated one from the Materials Project"}, "values": {"formation_energy_with_its_atom_put_in_its_element_eV": 2.97, "the_same_with_no_atom_moved_eV": 3.61, "element_as": "hcp Hf (space group P6_3/mmc)", "change_of_net_moment_muB": 0.0}, "ground_state": {"method": "r²SCAN", "program": "dft", "energy_above_hull_meV_per_atom": 0, "magnetic_order": "none"}, "notes_on_the_results": {"notes": ["Relaxing moves the nearest atoms: 8 Al by between 0.08 Å inwards and 0.04 Å outwards; 4 Rh by 0.05 Å inwards; 4 Hf by 0.10 Å outwards on average. The distances that shorten by 0.4 Å or more, to under 3.6 Å, are 4 Hf–Rh from 6.52 to 2.73 Å, 4 Al–Rh from 4.99 to 2.84 Å, 1 Hf–Rh from 8.38 to 3.51 Å and 4 Rh–Rh from 4.32 to 3.47 Å. One further Rh atom moves by 4.8 Å.", "A learned potential (PET-OMat) gave DFT its first guess, and found no other low minimum by pushing the atoms around this vacancy. The potential also relaxed nearby atoms of other elements into the empty site. Only its lowest result was a further starting structure for DFT, with one Rh moved in from 3.8 Å away, though the nearest Rh lies at 3.2 Å. That led to the lowest form, in which that Rh ends 1.0 Å from the site. A form with the site still empty could persist behind a barrier, which wasn't calculated. Such a search can miss a still lower form. Also relaxed: the same site from its first guess, 0.28 eV higher (its largest move is Hf's 0.19 Å)."]}, "run_times": {"this_property": ["The learned potential PET-OMat, relaxations of a supercell with a vacancy (57 atoms, 1 defect position): 46 s on 16 vCPUs (AMD EPYC).", "r²SCAN relaxation in a fixed cell (57 atoms, 25 k-points, 5 steps): 35 s on 16 vCPUs (AMD EPYC).", "r²SCAN single point, 4 runs (57 atoms): from 53 s (25 k-points) to 4.5 min (200 k-points) on 16 vCPUs (Intel Xeon), summing to 12 min.", "r²SCAN single point, 2 runs (29 atoms): 12 s (50 k-points) and 46 s (400 k-points) on 4 vCPUs (Intel Xeon 6975P-C).", "r²SCAN relaxation in a fixed cell, 2 runs (25 k-points): 1.7 min (58 atoms, 9 steps) and 3.0 min (57 atoms, 11 steps) on 16 vCPUs (Intel Xeon).", "r²SCAN single point, 2 runs (57 atoms, 25 k-points, spin-polarised): 12 to 16 min each on 4 vCPUs (Intel Xeon).", "r²SCAN single point, 2 runs (200 k-points): 3.4 min (57 atoms) and 5.1 min (58 atoms) on 16 vCPUs (Intel Xeon).", "Together these used 9.0 vCPU-hours.", "Its runs, timed or not, include those on the perfect crystal, but not any shared ones behind its element's energy.", "Besides those, the learned potential PET-OMat, relaxations with an atom of another element moved into the empty site: 5 min on 16 vCPUs (AMD EPYC), for 64 vacancies at once."]}}